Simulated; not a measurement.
{"formula": "Sc5MgNi6", "space_group": "Immm", "property": "relaxed structure and formation energy", "method": {"name": "r²SCAN", "program": "dft", "known_error": "On alloys and other crystals with few anions or none in our tests, it missed measured formation enthalpies by 0.05 eV per atom and volumes by 1.5% on average. Its competing phases and elements may have used any of our builds. Put on one zero, their energies agreed within 0.13 meV per atom in nine of ten, but about one magnetic run in fifty ended in another state."}, "notes": ["A learned potential took the relaxation's first steps, and DFT finished it. No distortion of lower symmetry was looked for, except any that an order of spins or orbitals brings, so the crystal may be unstable against one.", "The hull is built from a list of measured and predicted phases of these elements, in the same method. Most of those were relaxed by a learned potential and then loosely by DFT, which in a few left the potential's cell as it was.", "In our tests the cohesive energies of 22 transition metals missed by 0.4 eV per atom on average, and a compound carries its elements' errors in proportion.", "The states at the Fermi level are averaged over about 0.1 eV.", "A label such as Sc1 counts that element's sites, in the structure's order.", "The formation energy is relative to hcp Sc (ferromagnetic in r²SCAN, unlike the real metal; the moments lower that metal by about 40 meV per Sc atom), hcp Mg and ferromagnetic fcc Ni.", "Our list of phases has no other structure of this formula, so none was compared."], "values": {"formation_energy_eV_per_atom": -0.414, "energy_above_hull_meV_per_atom": 20, "cohesive_energy_eV_per_atom": 4.56, "band_gap_eV": 0.0, "states_at_fermi_level_per_eV_per_atom": 0.6, "unenhanced_sommerfeld_coefficient_mJ_per_K2_per_mol_of_atoms": 1.42, "density_g_per_cm3": 5.43, "volume_Å3_per_atom": 15.31, "magnetic_order": "none", "dimensions_of_bonding": 3, "is_polar": false, "nearest_neighbours_Å": {"Sc–Ni": 2.66, "Mg–Ni": 2.76}, "neighbours": {"Sc1": "8 Ni (4 at 2.66 and 4 at 2.72 Å), 2 Mg at 3.13 Å and 4 Sc at 3.15 Å", "Sc2": "8 Ni (2 at 2.69, 2 at 2.72 and 4 at 2.74 Å), 2 Mg at 3.07 Å and 4 Sc (2 at 3.13 and 2 at 3.17 Å)", "Sc3": "8 Ni (2 at 2.67, 2 at 2.68 and 4 at 2.69 Å) and 6 Sc (2 at 3.13, 2 at 3.15 and 2 at 3.17 Å)", "Mg": "8 Ni (4 at 2.76 and 4 at 2.77 Å) and 6 Sc (4 at 3.07 and 2 at 3.13 Å)", "Ni1": "6 Sc (2 at 2.66, 2 at 2.68 and 2 at 2.69 Å), 2 Mg at 2.76 Å and 5 Ni (1 at 2.95 and 4 at 3.16 Å)", "Ni2": "7 Sc at 2.67 to 2.74 Å, 1 Mg at 2.77 Å and 6 Ni at 3.05 to 3.21 Å"}, "lowest_mixture_of_other_formulas": [{"formula": "ScNi", "space_group": "Pm-3m", "share_of_atoms": 0.556, "formation_energy_eV_per_atom": -0.466, "structure_is_from": "the Materials Project"}, {"formula": "ScNi2", "space_group": "Fd-3m", "share_of_atoms": 0.25, "formation_energy_eV_per_atom": -0.488, "structure_is_from": "the Materials Project"}, {"formula": "Sc2Mg3Ni2", "space_group": "Cmmm", "share_of_atoms": 0.194, "formation_energy_eV_per_atom": -0.274, "structure_is_by_analogy": true}], "energy_above_that_mixture_meV_per_atom": 20}, "structure": {"cell": {"a": 4.428, "b": 6.258, "c": 13.259}, "sites": [["Sc", "2a", 0, 0, 0], ["Sc", "4i", 0, 0, 0.34], ["Sc", "4j", 0.5, 0, 0.1688], ["Mg", "2d", 0.5, 0, 0.5], ["Ni", "4h", 0, 0.2646, 0.5], ["Ni", "8l", 0, 0.2437, 0.17]], "relaxed_in": "r²SCAN", "before_relaxation": {"source": "a calculated one from the Alexandria database", "space_group": "Immm", "cell": {"a": 4.462, "b": 6.299, "c": 13.368}, "sites": [["Sc", "2a", 0, 0, 0], ["Sc", "4i", 0, 0, 0.3397], ["Sc", "4j", 0.5, 0, 0.1686], ["Mg", "2d", 0.5, 0, 0.5], ["Ni", "4h", 0, 0.264, 0.5], ["Ni", "8l", 0, 0.2439, 0.1703]]}}, "notes_on_the_results": {"notes": ["The relaxed crystal is itself among the listed phases, one from Alexandria.", "No lower state came from starting with parallel or opposed spins."]}, "run_times": {"relaxation_and_ground_state": ["The learned potential PET-OMat, first guess at the structure, which DFT may not use (12 atoms): 9 s on 4 vCPUs (AMD EPYC).", "r²SCAN single point, 9 runs (12 atoms): from 9 s (48 k-points, spin-polarised) to 42 s (200 k-points, spin-polarised, light settings) on 4 vCPUs (AMD EPYC), summing to 3.8 min.", "r²SCAN single point, 2 runs (spin-polarised, light settings): 13 s (12 atoms, 200 k-points) and 25 s (24 atoms, 100 k-points) on 16 vCPUs (AMD EPYC).", "r²SCAN relaxation, 2 runs (12 atoms, 4 steps): 12 s (192 k-points) and 15 s (480 k-points) on 16 vCPUs (AMD EPYC).", "r²SCAN single point with band energies (12 atoms, 243 k-points, bands at 220 k-points): 16 s on 16 vCPUs (AMD EPYC).", "Together these used 37 vCPU-minutes."]}}